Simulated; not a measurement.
{"material": "ZrVSi on c-BN(110)", "family": "contacts to nitride semiconductors", "design": {"semiconductor": "c-BN", "face": "(110)", "contact": "ZrVSi"}, "name": "ZrVSi on c-BN(110)", "semiconductor": "c-BN", "semiconductor_face": "(110)", "contact": "ZrVSi", "contact_structure": "relaxed from COD 9008332", "contact_space_group": "P4/nmm", "spin": "none, so any magnetic order is left out", "terminating_element": null, "segregated_element": null, "method": "Periodic cells of alternating semiconductor and contact, each with two interfaces and its own orientation of the contact, which takes the strain. The learned potential PET-MAD chose each cell's endings and arrangement. Our DFT code then relaxed all but the semiconductor's middle in r²SCAN (PAW, 480 eV). A barrier joins r²SCAN's Fermi level to the bulk's HSE06 band edges through the electrostatic potential in that middle, with spin–orbit coupling in the valence edge. It and the interface energy are means of the cell's two interfaces. The interface energy is against the bulk semiconductor and the strained contact, whose strain energy is the learned potential's, at the chemical potentials given, which are in the middle of any range that is left free, and against the pure element for any added atoms. That with no reservoir has each cell at the potentials that favour it least, of those that the two crystals allow. A relaxation has settled once its forces are under 0.12 eV/Å and the next step promises under 0.03 eV, or once they are under 0.35 eV/Å and two steps have gained under 0.03 eV.", "check_against_measurements": {"summary": "This method failed its comparison with measurements on such contacts. Against published electron barriers of 13 contacts on GaN and AlN, it was 1.16 eV off (root mean square), though studies of n-type and p-type layers differ by more than that among themselves. Within one study, the difference between two contacts was 1.00 eV off, which is worse than the 0.42 eV of predicting none. AlGaN₂, BN, most compounds and interface energies are unchecked. That comparison came before the search was made to favour stoichiometric faces, and a rerun of most of its cases was still worse than predicting none. The calculated gaps of GaN and AlN are 3.15 and 5.61 eV, against a measured 3.43 (Liu et al., MRS Proceedings) and 6.02 (Physical Review B 82, 075208, 2010). So these values are this method's, and aren't known to be a real contact's.", "properties": {}}, "notes": ["with one cell, the barrier is that of the arrangement found, and another search could give a different one", "every interface is clean and at 0 K; the search lets the outer 3 to 4 Å of each crystal mix, which for a reactive metal can take up most or all of the contact, as that may be only 11 Å thick", "the search is short and can miss the lowest arrangement, and the barriers have no image lowering or band bending", "the k-mesh is shifted to leave out the zone's centre, so states at a band's very edge aren't sampled; a negative barrier means that the Fermi level lies in the band, and its size is rough", "VASP supplied the band edges' small steps from the k-mesh to the true extrema, and the spin–orbit shift", "in choosing the cells, any more or less N than a stoichiometric face has was priced at whichever end of the semiconductor's range of chemical potentials favours it least"], "electron_barrier_eV": 2.59, "hole_barrier_eV": 3.19, "hse06_band_gap_eV": 5.78, "interface_energy_J_per_m2": 3.06, "interface_energy_with_no_reservoir_J_per_m2": 3.06, "values_are": "means over the cells", "cells_without_a_result": 0, "barrier_standard_error_eV": 0.27, "barrier_standard_error_is": "from the 0.27 eV by which such a contact's cells usually scatter", "chemical_potentials_against_the_elements_eV": {"B": -1.32, "N": -1.32, "Zr": -0.81, "V": -0.81, "Si": -0.81}, "cells": [{"contact_face": "(001)", "contact_strains_percent": [4.2, -1.8], "area_angstrom2": 55.4, "formula": "B90N90Si16V16Zr16", "electron_barrier_eV": 2.59, "hole_barrier_eV": 3.19, "interface_energy_J_per_m2": 3.06, "k_mesh": [4, 4, 1], "largest_force_eV_per_angstrom": 0.112, "relaxation_settled": true, "thickest_mixed_layer_angstrom": 0.0, "contact_atoms": 48, "contact_atoms_over_3.6_angstrom_from_the_semiconductors": 32, "structure_from_the_learned_potential": {"lattice_angstrom": [[0.0, 7.227, 0.0], [-7.665, 0.0, 0.0], [-3.195, -1.794, 34.452]], "species": ["V", "V", "V", "V", "V", "V", "V", "V", "Si", "Si", "Si", "Si", "Zr", "Zr", "Zr", "Zr", "N", "N", "N", "N", "N", "N", "B", "B", "B", "B", "B", "B", "N", "N", "N", "N", "B", "B", "B", "B", "B", "B", "N", "N", "N", "N", "N", "N", "B", "N", "B", "B", "B", "N", "B", "B", "N", "N", "N", "N", "N", "B", "B", "B", "B", "B", "N", "B", "N", "N", "N", "N", "N", "N", "B", "B", "B", "B", "B", "B", "N", "N", "N", "N", "N", "N", "B", "B", "B", "B", "B", "B", "N", "N", "N", "N", "N", "N", "B", "B", "B", "B", "B", "B", "N", "N", "N", "N", "N", "N", "B", "B", "B", "B", "B", "B", "N", "N", "N", "N", "N", "N", "B", "B", "B", "B", "B", "B", "N", "N", "N", "N", "N", "N", "B", "B", "B", "B", "B", "B", "N", "B", "B", "B", "N", "B", "B", "N", "B", "N", "N", "N", "N", "N", "B", "B", "B", "B", "N", "N", "B", "N", "B", "N", "B", "B", "B", "B", "B", "B", "N", "N", "N", "N", "N", "N", "N", "N", "B", "B", "B", "B", "B", "B", "N", "N", "N", "N", "B", "B", "B", "B", "B", "B", "N", "N", "N", "N", "N", "N", "Zr", "Zr", "Zr", "Zr", "Si", "Si", "Si", "Si", "V", "V", "V", "V", "V", "V", "V", "V", "Si", "Si", "Si", "Si", "Zr", "Zr", "Zr", "Zr", "Zr", "Zr", "Zr", "Zr", "Si", "Si", "Si", "Si"], "cartesian_positions_angstrom": [[-0.665, 1.168, -13.022], [-0.665, 4.782, -13.022], [-4.458, 1.169, -13.022], [-4.458, 4.782, -13.022], [-6.391, 2.973, -12.99], [-6.391, 6.587, -12.99], [-2.561, 6.584, -12.946], [-2.561, 2.97, -12.947], [-0.637, 6.589, -11.262], [-0.637, 2.976, -11.261], [-4.475, 2.976, -11.259], [-4.475, 6.59, -11.259], [-6.391, 1.17, -10.56], [-6.39, 4.783, -10.561], [-2.556, 1.202, -10.291], [-2.556, 4.816, -10.292], [-6.387, 0.845, -8.321], [-6.383, 4.452, -8.323], [-3.811, 0.847, -8.29], [-3.802, 4.458, -8.289], [-1.298, 0.843, -8.285], [-1.294, 4.454, -8.291], [-2.55, 3.631, -8.167], [-2.557, 0.023, -8.167], [-5.084, 3.754, -8.125], [-0.016, 0.138, -8.13], [-5.091, 0.143, -8.124], [-0.013, 3.748, -8.134], [-5.101, 2.678, -7.073], [-0.001, 6.288, -7.078], [-0.004, 2.677, -7.078], [-5.102, 6.292, -7.073], [-6.382, 1.814, -7.037], [-6.38, 5.419, -7.038], [-3.82, 1.785, -7.03], [-3.819, 5.4, -7.03], [-1.286, 1.785, -7.023], [-1.29, 5.399, -7.032], [-2.554, 2.652, -7.011], [-2.555, 6.274, -7.01], [-6.383, 4.503, -5.761], [-6.384, 0.894, -5.761], [-1.279, 4.503, -5.748], [-1.271, 0.884, -5.742], [0.0, -0.011, -5.727], [-3.83, 4.503, -5.747], [-5.097, 3.603, -5.722], [-5.1, -0.009, -5.723], [-0.007, 3.608, -5.728], [-3.831, 0.888, -5.747], [-2.554, 3.594, -5.719], [-2.552, -0.015, -5.716], [-5.111, 6.311, -4.476], [-7.662, 2.706, -4.479], [-5.107, 2.699, -4.474], [0.003, 6.315, -4.477], [-2.555, 6.317, -4.47], [-6.388, 5.412, -4.461], [-1.279, 1.807, -4.457], [-6.386, 1.805, -4.461], [-1.28, 5.417, -4.458], [-3.826, 5.414, -4.457], [-2.558, 2.702, -4.47], [-3.827, 1.798, -4.458], [-1.278, 4.517, -3.194], [-1.278, 0.903, -3.194], [-6.387, 4.517, -3.194], [-6.387, 0.903, -3.194], [-3.832, 4.517, -3.194], [-3.832, 0.903, -3.194], [0.0, 0.0, -3.194], [0.0, 3.613, -3.194], [-5.11, 0.0, -3.194], [-5.11, 3.613, -3.194], [-2.555, 0.0, -3.194], [-2.555, 3.613, -3.194], [0.0, 6.323, -1.916], [0.0, 2.71, -1.916], [-5.11, 6.323, -1.916], [-5.11, 2.71, -1.916], [-2.555, 6.323, -1.916], [-2.555, 2.71, -1.916], [-6.387, 1.807, -1.916], [-6.387, 5.42, -1.916], [-3.832, 1.807, -1.916], [-3.832, 5.42, -1.916], [-1.278, 1.807, -1.916], [-1.278, 5.42, -1.916], [-6.387, 0.903, -0.639], [-6.387, 4.517, -0.639], [-3.832, 0.903, -0.639], [-3.832, 4.517, -0.639], [-1.278, 0.903, -0.639], [-1.278, 4.517, -0.639], [-5.11, 3.613, -0.639], [-5.11, 7.227, -0.639], [-2.555, 3.613, -0.639], [-2.555, 7.227, -0.639], [0.0, 3.613, -0.639], [0.0, 7.227, -0.639], [-5.11, 2.71, 0.639], [-5.11, 6.323, 0.639], [-2.555, 2.71, 0.639], [-2.555, 6.323, 0.639], [-7.665, 2.71, 0.639], [-7.665, 6.323, 0.639], [-3.832, 5.42, 0.639], [-3.832, 1.807, 0.639], [-1.278, 5.42, 0.639], [-1.278, 1.807, 0.639], [-6.387, 5.42, 0.639], [-6.387, 1.807, 0.639], [-3.832, 4.517, 1.916], [-3.832, 0.903, 1.916], [-1.278, 4.517, 1.916], [-1.278, 0.903, 1.916], [-6.387, 4.517, 1.916], [-6.387, 0.903, 1.916], [-2.555, 0.0, 1.916], [-2.555, 3.613, 1.916], [0.0, 0.0, 1.916], [0.0, 3.613, 1.916], [-5.11, 0.0, 1.916], [-5.11, 3.613, 1.916], [-2.555, 6.323, 3.194], [-2.555, 2.71, 3.194], [0.0, 6.323, 3.194], [0.0, 2.71, 3.194], [-5.11, 6.323, 3.194], [-5.11, 2.71, 3.194], [-1.278, 1.807, 3.194], [-1.278, 5.42, 3.194], [-6.387, 1.807, 3.194], [-6.387, 5.42, 3.194], [-3.832, 1.807, 3.194], [-3.832, 5.42, 3.194], [-1.279, 0.897, 4.478], [-0.003, -0.006, 4.454], [0.0, 3.601, 4.46], [-5.112, -0.006, 4.456], [-1.28, 4.498, 4.47], [-2.559, 3.606, 4.456], [-2.553, -0.006, 4.458], [-6.388, 4.502, 4.472], [-5.106, 3.611, 4.458], [-6.39, 0.891, 4.472], [-3.831, 4.512, 4.477], [-3.834, 0.89, 4.468], [-0.003, 2.69, 5.738], [-0.006, 6.316, 5.731], [-1.28, 1.797, 5.739], [-6.396, 5.417, 5.73], [-1.273, 5.409, 5.731], [-6.388, 1.794, 5.736], [-2.558, 2.699, 5.747], [-5.113, 6.315, 5.747], [-3.832, 5.415, 5.745], [-2.553, 6.316, 5.753], [-3.833, 1.797, 5.731], [-5.111, 2.698, 5.744], [-2.552, 3.612, 6.99], [0.003, 3.592, 6.991], [-5.114, 0.005, 6.988], [-0.001, -0.017, 6.984], [-5.112, 3.61, 6.99], [-2.555, 0.004, 6.993], [-6.384, 4.498, 7.011], [-1.282, 0.887, 7.021], [-6.389, 0.884, 7.019], [-1.278, 4.498, 7.02], [-3.833, 0.895, 7.027], [-3.833, 4.503, 7.038], [-7.665, 2.655, 8.292], [-7.666, 6.267, 8.282], [-3.831, 1.809, 8.288], [-3.83, 5.427, 8.293], [-6.4, 1.781, 8.298], [-6.397, 5.398, 8.29], [-1.262, 1.782, 8.302], [-1.265, 5.395, 8.3], [-5.111, 2.67, 8.334], [-5.112, 6.289, 8.327], [-2.551, 2.673, 8.335], [-2.547, 6.291, 8.336], [-2.535, 0.136, 9.39], [-5.123, 0.131, 9.384], [-2.532, 3.745, 9.39], [-5.128, 3.75, 9.382], [-7.664, 3.646, 9.437], [-0.004, 0.03, 9.434], [-6.401, 0.839, 9.56], [-6.403, 4.464, 9.556], [-1.263, 0.848, 9.564], [-1.261, 4.459, 9.561], [-3.83, 0.846, 9.576], [-3.828, 4.452, 9.575], [-0.002, 1.214, 11.562], [-7.667, 4.828, 11.562], [-3.836, 1.181, 11.825], [-3.836, 4.794, 11.824], [-1.922, 2.987, 12.529], [-5.747, 2.986, 12.53], [-1.922, 6.6, 12.529], [-5.747, 6.6, 12.53], [-0.006, 2.982, 14.212], [-0.006, 6.595, 14.212], [-3.838, 2.983, 14.255], [-3.838, 6.596, 14.255], [-1.902, 1.179, 14.287], [-1.902, 4.792, 14.287], [-5.774, 1.179, 14.288], [-5.774, 4.792, 14.287], [-3.835, 1.176, 16.033], [-7.668, 1.176, 16.028], [-3.835, 4.79, 16.033], [-7.668, 4.79, 16.028], [-1.916, 2.984, 16.827], [-5.754, 2.984, 16.83], [-1.916, 6.597, 16.827], [-5.754, 6.597, 16.83], [-3.839, 1.179, 18.896], [-7.666, 1.179, 18.894], [-3.839, 4.792, 18.896], [-7.666, 4.792, 18.895], [-1.921, 2.986, 19.69], [-5.753, 2.985, 19.695], [-1.921, 6.599, 19.69], [-5.753, 6.598, 19.694]]}, "structure_relaxed_in_r2scan": {"lattice_angstrom": [[0.0, 7.227, 0.0], [-7.665, 0.0, 0.0], [-3.243, -1.814, 34.288]], "species": ["V", "V", "V", "V", "V", "V", "V", "V", "Si", "Si", "Si", "Si", "Zr", "Zr", "Zr", "Zr", "N", "N", "N", "N", "N", "N", "B", "B", "B", "B", "B", "B", "N", "N", "N", "N", "B", "B", "B", "B", "B", "B", "N", "N", "N", "N", "N", "N", "B", "N", "B", "B", "B", "N", "B", "B", "N", "N", "N", "N", "N", "B", "B", "B", "B", "B", "N", "B", "N", "N", "N", "N", "N", "N", "B", "B", "B", "B", "B", "B", "N", "N", "N", "N", "N", "N", "B", "B", "B", "B", "B", "B", "N", "N", "N", "N", "N", "N", "B", "B", "B", "B", "B", "B", "N", "N", "N", "N", "N", "N", "B", "B", "B", "B", "B", "B", "N", "N", "N", "N", "N", "N", "B", "B", "B", "B", "B", "B", "N", "N", "N", "N", "N", "N", "B", "B", "B", "B", "B", "B", "N", "B", "B", "B", "N", "B", "B", "N", "B", "N", "N", "N", "N", "N", "B", "B", "B", "B", "N", "N", "B", "N", "B", "N", "B", "B", "B", "B", "B", "B", "N", "N", "N", "N", "N", "N", "N", "N", "B", "B", "B", "B", "B", "B", "N", "N", "N", "N", "B", "B", "B", "B", "B", "B", "N", "N", "N", "N", "N", "N", "Zr", "Zr", "Zr", "Zr", "Si", "Si", "Si", "Si", "V", "V", "V", "V", "V", "V", "V", "V", "Si", "Si", "Si", "Si", "Zr", "Zr", "Zr", "Zr", "Zr", "Zr", "Zr", "Zr", "Si", "Si", "Si", "Si"], "cartesian_positions_angstrom": [[-0.634, 1.327, -12.937], [-0.634, 4.94, -12.937], [-4.432, 1.327, -12.939], [-4.432, 4.94, -12.939], [-6.375, 3.138, -12.914], [-6.375, 6.751, -12.914], [-2.529, 6.751, -12.854], [-2.529, 3.137, -12.854], [-0.61, 6.744, -11.199], [-0.61, 3.13, -11.199], [-4.461, 3.131, -11.21], [-4.46, 6.744, -11.21], [-6.364, 1.32, -10.48], [-6.363, 4.934, -10.48], [-2.539, 1.352, -10.222], [-2.539, 4.965, -10.222], [-6.388, 0.88, -8.284], [-6.386, 4.493, -8.284], [-3.815, 0.871, -8.266], [-3.815, 4.482, -8.265], [-1.296, 0.869, -8.261], [-1.295, 4.483, -8.26], [-2.555, 3.606, -8.251], [-2.556, -0.006, -8.252], [-5.085, 3.76, -8.149], [-0.024, 0.15, -8.149], [-5.085, 0.15, -8.151], [-0.023, 3.764, -8.15], [-5.106, 2.704, -7.055], [-0.002, 6.319, -7.056], [-0.004, 2.707, -7.058], [-5.108, 6.319, -7.059], [-6.388, 1.838, -7.044], [-6.387, 5.45, -7.043], [-3.816, 1.799, -7.047], [-3.817, 5.416, -7.049], [-1.294, 1.803, -7.047], [-1.294, 5.416, -7.046], [-2.556, 2.678, -7.02], [-2.555, 6.291, -7.02], [-6.388, 4.527, -5.75], [-6.388, 0.914, -5.75], [-1.277, 4.514, -5.74], [-1.276, 0.903, -5.741], [-0.004, 0.012, -5.739], [-3.834, 4.517, -5.742], [-5.105, 3.625, -5.739], [-5.108, 0.009, -5.74], [-0.004, 3.625, -5.739], [-3.837, 0.9, -5.74], [-2.557, 3.606, -5.746], [-2.555, -0.004, -5.748], [-5.112, 6.324, -4.474], [-7.662, 2.712, -4.475], [-5.113, 2.711, -4.475], [0.003, 6.324, -4.475], [-2.556, 6.323, -4.47], [-6.387, 5.422, -4.47], [-1.278, 1.805, -4.471], [-6.388, 1.808, -4.47], [-1.28, 5.419, -4.471], [-3.83, 5.418, -4.471], [-2.555, 2.706, -4.467], [-3.831, 1.804, -4.471], [-1.278, 4.517, -3.194], [-1.278, 0.903, -3.194], [-6.387, 4.517, -3.194], [-6.387, 0.903, -3.194], [-3.832, 4.517, -3.194], [-3.832, 0.903, -3.194], [0.0, 0.0, -3.194], [0.0, 3.613, -3.194], [-5.11, 0.0, -3.194], [-5.11, 3.613, -3.194], [-2.555, 0.0, -3.194], [-2.555, 3.613, -3.194], [0.0, 6.323, -1.916], [0.0, 2.71, -1.916], [-5.11, 6.323, -1.916], [-5.11, 2.71, -1.916], [-2.555, 6.323, -1.916], [-2.555, 2.71, -1.916], [-6.387, 1.807, -1.916], [-6.387, 5.42, -1.916], [-3.832, 1.807, -1.916], [-3.832, 5.42, -1.916], [-1.278, 1.807, -1.916], [-1.278, 5.42, -1.916], [-6.387, 0.903, -0.639], [-6.387, 4.517, -0.639], [-3.832, 0.903, -0.639], [-3.832, 4.517, -0.639], [-1.278, 0.903, -0.639], [-1.278, 4.517, -0.639], [-5.11, 3.613, -0.639], [-5.11, 7.227, -0.639], [-2.555, 3.613, -0.639], [-2.555, 7.227, -0.639], [0.0, 3.613, -0.639], [0.0, 7.227, -0.639], [-5.11, 2.71, 0.639], [-5.11, 6.323, 0.639], [-2.555, 2.71, 0.639], [-2.555, 6.323, 0.639], [-7.665, 2.71, 0.639], [-7.665, 6.323, 0.639], [-3.832, 5.42, 0.639], [-3.832, 1.807, 0.639], [-1.278, 5.42, 0.639], [-1.278, 1.807, 0.639], [-6.387, 5.42, 0.639], [-6.387, 1.807, 0.639], [-3.832, 4.517, 1.916], [-3.832, 0.903, 1.916], [-1.278, 4.517, 1.916], [-1.278, 0.903, 1.916], [-6.387, 4.517, 1.916], [-6.387, 0.903, 1.916], [-2.555, 0.0, 1.916], [-2.555, 3.613, 1.916], [0.0, 0.0, 1.916], [0.0, 3.613, 1.916], [-5.11, 0.0, 1.916], [-5.11, 3.613, 1.916], [-2.555, 6.323, 3.194], [-2.555, 2.71, 3.194], [0.0, 6.323, 3.194], [0.0, 2.71, 3.194], [-5.11, 6.323, 3.194], [-5.11, 2.71, 3.194], [-1.278, 1.807, 3.194], [-1.278, 5.42, 3.194], [-6.387, 1.807, 3.194], [-6.387, 5.42, 3.194], [-3.832, 1.807, 3.194], [-3.832, 5.42, 3.194], [-1.275, 0.903, 4.468], [0.002, -0.003, 4.47], [0.001, 3.61, 4.47], [-5.11, 0.002, 4.469], [-1.276, 4.515, 4.467], [-2.553, 3.615, 4.469], [-2.552, 0.003, 4.468], [-6.387, 4.516, 4.468], [-5.11, 3.614, 4.469], [-6.387, 0.903, 4.468], [-3.832, 4.517, 4.47], [-3.832, 0.903, 4.469], [0.001, 2.707, 5.745], [0.002, 6.319, 5.744], [-1.274, 1.804, 5.746], [-6.388, 5.415, 5.748], [-1.273, 5.416, 5.746], [-6.388, 1.804, 5.746], [-2.556, 2.709, 5.748], [-5.109, 6.325, 5.75], [-3.831, 5.426, 5.745], [-2.552, 6.325, 5.748], [-3.832, 1.807, 5.747], [-5.107, 2.709, 5.749], [-2.554, 3.624, 7.01], [-0.001, 3.607, 7.024], [-5.113, 0.012, 7.013], [0.0, -0.005, 7.02], [-5.111, 3.624, 7.011], [-2.55, 0.012, 7.012], [-6.385, 4.512, 7.018], [-1.279, 0.902, 7.015], [-6.385, 0.901, 7.015], [-1.282, 4.513, 7.015], [-3.831, 0.912, 7.025], [-3.833, 4.529, 7.024], [-7.666, 2.675, 8.296], [-7.666, 6.292, 8.293], [-3.832, 1.836, 8.317], [-3.832, 5.451, 8.317], [-6.403, 1.802, 8.322], [-6.405, 5.416, 8.322], [-1.264, 1.802, 8.321], [-1.261, 5.414, 8.322], [-5.111, 2.705, 8.328], [-5.112, 6.318, 8.328], [-2.554, 2.707, 8.328], [-2.551, 6.32, 8.329], [-2.529, 0.151, 9.421], [-5.136, 0.148, 9.421], [-2.529, 3.763, 9.422], [-5.135, 3.761, 9.422], [-7.666, 3.606, 9.526], [-0.001, -0.007, 9.525], [-6.406, 0.869, 9.538], [-6.406, 4.481, 9.538], [-1.259, 0.872, 9.536], [-1.26, 4.483, 9.536], [-3.832, 0.877, 9.556], [-3.832, 4.49, 9.556], [-0.017, 1.352, 11.496], [-7.682, 4.964, 11.496], [-3.858, 1.319, 11.753], [-3.858, 4.933, 11.753], [-1.946, 3.129, 12.474], [-5.76, 3.129, 12.485], [-1.946, 6.742, 12.474], [-5.761, 6.742, 12.485], [-0.027, 3.134, 14.129], [-0.027, 6.747, 14.129], [-3.846, 3.133, 14.188], [-3.846, 6.746, 14.188], [-1.923, 1.324, 14.212], [-1.923, 4.938, 14.212], [-5.788, 1.325, 14.214], [-5.788, 4.938, 14.214], [-3.853, 1.327, 15.945], [-7.69, 1.327, 15.946], [-3.853, 4.94, 15.945], [-7.69, 4.94, 15.946], [-1.939, 3.132, 16.763], [-5.772, 3.132, 16.758], [-1.939, 6.745, 16.763], [-5.772, 6.745, 16.758], [-3.86, 1.324, 18.799], [-7.692, 1.324, 18.804], [-3.86, 4.937, 18.799], [-7.692, 4.938, 18.804], [-1.946, 3.132, 19.618], [-5.773, 3.132, 19.616], [-1.946, 6.745, 19.618], [-5.773, 6.745, 19.616]]}}], "run_times": ["structure search with the learned potential PET-MAD, 5 runs (219 to 256 atoms): 785 to 1,950 s each on 16 vCPUs (AMD EPYC, Intel Xeon).", "r²SCAN relaxation in our DFT code (228 atoms): 349 s on 16 vCPUs (AMD EPYC).", "r²SCAN single point in our DFT code (228 atoms): 1,484 s on 16 vCPUs (Intel Xeon)."]}